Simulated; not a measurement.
{"formula": "VMoSe2S2", "space_group": "P-6m2", "property": "magnetic ground state among collinear orders", "method": {"name": "r²SCAN+rVV10", "program": "dft", "known_error": "On metals of V to Ni other than oxides and halides in our tests, it told rightly whether a magnet has a net moment or is an antiferromagnet in 82 of 96, made strong magnets' net moments 14% too large on average, and gave moments to 13 of 22 that have no magnetic order. Its competing phases and elements may have used one too. Put on one zero, their energies agreed within 0.13 meV per atom in nine of ten, but about one magnetic run in fifty ended in another state."}, "notes": ["The moments are spins alone, and a site's is that within a sphere whose radius is about 0.4 of its atom's shortest bond.", "Moments that are too large can reverse the polarisation's sign, as they do in iron.", "In our tests, without rVV10, r²SCAN made most magnetic metals' net moments too large, a few by over half. A weak moment can be several times too large, and even a large one may not be real.", "Without a U, r²SCAN+rVV10 can turn an insulating sulfide or selenide with moments into a metal, as r²SCAN did GaV₄S₈ in our tests, though most such metals had no gap in HSE06 either."], "caution": "Some of these results are doubtful; see the notes after them.", "values": {"magnetic_order": "ferromagnetic", "kind_of_order_is_decided_in_this_method": false, "net_moment_μB_per_formula_unit": 1.0, "magnetisation_T": 0.1, "site_moments_μB": {"V": 0.97, "S": -0.08}, "spin_polarisation_at_fermi_level_percent": -9, "list_of_orders": [{"order": "parallel spins", "energy_meV_per_magnetic_atom": 0}, {"order": "spins opposed in none of the V–V pairs at 3.25 Å, none at 5.62 Å and all at 12.59 Å", "energy_meV_per_magnetic_atom": 0.3}, {"order": "spins opposed in 1/3 of the V–V pairs at 3.25 Å, 2/3 at 5.62 Å and none at 12.59 Å (0.6 to 1.0 μB on V)", "energy_meV_per_magnetic_atom": 26}, {"order": "spins opposed in 2/3 of the V–V pairs at 3.25 Å, 2/3 at 5.62 Å and all at 12.59 Å (0.5 μB on V)", "energy_meV_per_magnetic_atom": 83}]}, "structure": {"cell": {"a": 3.249, "c": 12.573}, "sites": [["V", "1a", 0, 0, 0], ["Mo", "1d", "1/3", "2/3", 0.5], ["Se", "2g", 0, 0, 0.3667], ["S", "2h", "1/3", "2/3", 0.1163]], "relaxed_in": "r²SCAN+rVV10", "starting_structure": "a calculated one, made by putting other elements into a structure from the Materials Project or the Crystallography Open Database and relaxing it with the learned potential PET-OMat"}, "ground_state": {"method": "r²SCAN+rVV10", "program": "dft", "energy_above_hull_meV_per_atom": 39}, "notes_on_the_results": {"notes": ["By their coarse meshes of k-points, the list's energies can be several meV off.", "The polarisation is averaged over about 0.1 eV, and is negative since it favours the minority spin.", "The crystal's relaxation moved far from the starting structure.", "The crystal's relaxation began in space group Amm2 with 6 atoms in the primitive cell, and ended within 0.03 Å of the higher symmetry of space group P-6m2.", "The magnetic order is undecided, since the lowest states are too close to rank with confidence. One of them has opposed spins and no net moment, and the values are for another.", "This is the lowest state found from 11 collinear starts. The list's distances and energies, per V, are from rougher runs with fewer k-points, on the structure relaxed from parallel spins. With the two compared states relaxed and with the full k-points, the best other state lies 0.2 meV per V higher. The list leaves out further states, from +83 up."]}}